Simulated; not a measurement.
{"formula": "ScNbC2", "space_group": "R-3m", "property": "relaxed structure and formation energy", "method": {"name": "r²SCAN", "program": "dft", "known_error": "On alloys and other crystals with few anions or none in our tests, it missed measured formation enthalpies by 0.05 eV per atom and volumes by 1.5% on average. Its competing phases and elements may have used any of our builds. Put on one zero, their energies agreed within 0.13 meV per atom in nine of ten, but about one magnetic run in fifty ended in another state."}, "notes": ["A learned potential took the relaxation's first steps, and DFT finished it. No distortion of lower symmetry was looked for, except any that an order of spins or orbitals brings, so the crystal may be unstable against one.", "The hull is built from a list of measured and predicted phases of these elements, in the same method. Most of those were relaxed by a learned potential and then loosely by DFT, which in a few left the potential's cell as it was.", "In our tests the cohesive energies of 22 transition metals missed by 0.4 eV per atom on average, and a compound carries its elements' errors in proportion.", "The states at the Fermi level are averaged over about 0.1 eV.", "The formation energy is relative to hcp Sc (ferromagnetic in r²SCAN, unlike the real metal; the moments lower that metal by about 40 meV per Sc atom), bcc Nb and graphite.", "Our list of phases has no other structure of this formula, so none was compared."], "values": {"formation_energy_eV_per_atom": -0.748, "energy_above_hull_meV_per_atom": 0, "cohesive_energy_eV_per_atom": 7.17, "band_gap_eV": 0.0, "states_at_fermi_level_per_eV_per_atom": 0.13, "unenhanced_sommerfeld_coefficient_mJ_per_K2_per_mol_of_atoms": 0.31, "density_g_per_cm3": 5.71, "volume_Å3_per_atom": 11.77, "magnetic_order": "none", "dimensions_of_bonding": 3, "is_polar": false, "nearest_neighbours_Å": {"Nb–C": 2.23, "Sc–C": 2.32}, "neighbours": {"Sc": "6 C at 2.32 Å, 6 Sc at 3.20 Å and 6 Nb at 3.23 Å [ScC₆ octahedron]", "Nb": "6 C at 2.23 Å, 6 Nb at 3.20 Å and 6 Sc at 3.23 Å [NbC₆ octahedron]", "C": "3 Nb at 2.23 Å and 3 Sc at 2.32 Å"}, "lowest_mixture_of_other_formulas": [{"formula": "ScNb2C3", "space_group": "Pnma", "share_of_atoms": 0.5, "formation_energy_eV_per_atom": -0.737, "structure_is_from": "Alexandria"}, {"formula": "Sc3Nb3C5", "space_group": "P1", "share_of_atoms": 0.306, "formation_energy_eV_per_atom": -0.761, "structure_is_from": "our own calculations"}, {"formula": "Sc3C4", "space_group": "P4/mnc", "share_of_atoms": 0.194, "formation_energy_eV_per_atom": -0.554, "structure_is_from": "the Materials Project"}], "energy_above_that_mixture_meV_per_atom": -39}, "structure": {"cell": {"a": 3.202, "c": 15.907}, "sites": [["Sc", "3a", 0, 0, 0], ["Nb", "3b", 0, 0, 0.5], ["C", "6c", 0, 0, 0.2452]], "relaxed_in": "r²SCAN", "before_relaxation": {"source": "a calculated one, made by putting other elements into a structure from the Materials Project or the Crystallography Open Database and relaxing it with the learned potential PET-OMat", "space_group": "R-3m", "cell": {"a": 3.214, "c": 15.957}, "sites": [["Sc", "3a", 0, 0, 0], ["Nb", "3b", 0, 0, 0.5], ["C", "6c", 0, 0, 0.2457]]}}, "notes_on_the_results": {"notes": ["Through its 6 C, Sc shares edges with 6 Sc and 6 Nb, and corners with 6 Nb. Through its 6 C, Nb shares edges with 6 Sc and 6 Nb, and corners with 6 Sc.", "The relaxed crystal is itself among the listed phases, one from OQMD.", "No lower state came from starting with parallel spins.", "Its electrons could fill whole bands, but these overlap the next by at least 1.35 eV."]}, "run_times": {"relaxation_and_ground_state": ["r²SCAN single point, 4 runs (4 atoms): from 4 s (196 k-points, spin-polarised) to 8 s (864 k-points, spin-polarised, light settings) on 4 vCPUs (AMD EPYC), summing to 25 s.", "r²SCAN relaxation (4 atoms, 864 k-points, 6 steps): 11 s on 4 vCPUs (AMD EPYC).", "r²SCAN relaxation (4 atoms, 5,324 k-points, 4 steps): 9 s on 16 vCPUs (AMD EPYC).", "r²SCAN single point with band energies (4 atoms, 864 k-points, bands at 396 k-points): 9 s on 4 vCPUs (AMD EPYC).", "Together these used 5.4 vCPU-minutes."]}}